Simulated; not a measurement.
{"formula": "Li3TbEr2Se6", "space_group": "C2/m", "property": "band gap", "method": {"name": "HSE06, without phonons or spin–orbit coupling", "program": "our DFT code", "known_error": "In our tests on six semiconductors with 4f electrons in the core, HSE06's gap was narrower than the measured one, mostly an edge of absorption, by 0.35 eV on average and by up to 0.6."}, "notes": ["HSE06's band edges were sought on its k-mesh, at points where the ground state's bands lie at or near their edges, and where its own levels pointed to a narrower gap. So a place that symmetry doesn't fix is usually taken from those bands, and is only rough.", "Real 4f levels can lie within the gap, and absorb light below it.", "Coordinates of k are in the reciprocal axes of the conventional cell.", "The remaining notes are on the crystal's structure and ground state.", "Tb and Er are calculated as trivalent, with their 4f electrons held in the core, so those moments and levels are left out. Their PAW files are pslibrary's, regenerated with an added f projector that was set by agreement with VASP."], "structure": {"cell": {"a": 6.992, "b": 12.112, "c": 6.888, "beta": 109.78}, "sites": [["Li", "2a", 0, 0, 0], ["Li", "4g", 0, 0.3327, 0], ["Tb", "2d", 0, 0.5, 0.5], ["Er", "4h", 0, 0.1666, 0.5], ["Se", "4i", 0.2468, 0, 0.7508], ["Se", "8j", 0.2482, 0.1684, 0.2499]], "relaxed_in": "r²SCAN", "starting_structure": "a calculated one from the Alexandria database"}, "values": {"band_gap_eV": 2.39, "gap_type": "indirect", "valence_top_at": "near k = (0.06, 0.08, −0.01)", "conduction_bottom_at": "zone-boundary point k = (0.5, 0.5, −0.5)", "least_direct_gap_eV": 2.98, "least_direct_gap_at": "near k = (0.01, 0.75, 0)"}, "ground_state": {"method": "r²SCAN", "program": "our DFT code", "energy_above_hull_meV_per_atom": 0, "band_gap_eV": 2.0, "magnetic_order_without_4f_moments": "none"}, "run_times": {"this_property": ["Our DFT code, HSE06 single point with band energies (12 atoms, 36 k-points, bands at 4 k-points): 2.8 min on 16 vCPUs (Intel Xeon)."]}}